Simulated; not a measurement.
{"formula": "SnS", "space_group": "Pnma", "property": "Seebeck coefficient against doping and temperature", "of": {"carriers": "electrons"}, "method": {"name": "Boltzmann equation at a constant relaxation time, on HSE06's bands with spin–orbit coupling, as our own script fitted them to its levels and r²SCAN's", "program": "The DFT code and BoltzTraP2 26.3.1", "known_error": "In our tests on 16 doped crystals with gaps under 1 eV in r²SCAN, it missed 66 measured coefficients by 20 μV/K in the median, and nine in ten by under 70. Our checks add no k-points between the lines that a note describes, so a value can occasionally be off by several times what they show, above all where many bands cross near an edge, as in a supercell."}, "notes": ["Each mass is that of one parabolic band with as many electrons and the same conductivity or Seebeck coefficient.", "The values without an axis are for grains of all orientations side by side.", "While one sign of carrier conducts, the coefficient depends on how the relaxation time changes with energy, and not on its length. The second set of values has scattering in proportion to the density of states, which in doped crystals missed measurements by more, nearly always falling short, and sometimes had the wrong sign.", "Doping only moves the Fermi level in the static crystal's bands, which is crude at 10²¹ per cm³. Phonon drag and polarons are left out, and whether the crystal can be so doped or so heated isn't calculated."], "caution": "Some of these results are doubtful; see the notes after them.", "structure": {"cell": {"a": 11.177, "b": 3.956, "c": 4.444}, "sites": [["Sn", "4c", 0.1186, 0.25, 0.1289], ["S", "4c", 0.3501, 0.25, 0.0154]], "relaxed_in": "r²SCAN+rVV10", "starting_structure": "a measured one from the Crystallography Open Database"}, "values": {"net_doping_per_cm3": [1e+18, 1e+19, 1e+20, 1e+21], "seebeck_coefficient_microvolt_per_K": {"300 K": [-379, -191, -61, -38], "600 K": [-479, -286, -132, -74], "900 K": [-560, -367, -201, -105]}, "seebeck_coefficient_with_scattering_by_density_of_states_microvolt_per_K": {"300 K": [-333, -148, -27, -9], "600 K": [-417, -223, -57, -11], "900 K": [-469, -274, -95, -15]}, "seebeck_coefficient_by_axis_microvolt_per_K": {"a": {"300 K": [-389, -200, -69, -49], "600 K": [-505, -313, -174, -93], "900 K": [-618, -425, -262, -127]}, "b": {"300 K": [-376, -188, -57, -26], "600 K": [-469, -275, -113, -57], "900 K": [-533, -341, -168, -85]}, "c": {"300 K": [-378, -190, -62, -30], "600 K": [-477, -284, -128, -61], "900 K": [-551, -358, -189, -88]}}, "conductivity_over_relaxation_time_1e18_per_ohm_m_s": {"300 K": [0.11, 1.1, 10, 75], "600 K": [0.11, 1.1, 9.6, 73], "900 K": [0.097, 0.96, 9.0, 70]}, "conductivity_over_relaxation_time_by_axis_1e18_per_ohm_m_s": {"a": {"300 K": [0.059, 0.6, 6.0, 100], "600 K": [0.061, 0.61, 6.5, 98], "900 K": [0.068, 0.68, 7.3, 94]}, "b": {"300 K": [0.16, 1.6, 13, 56], "600 K": [0.14, 1.4, 12, 55], "900 K": [0.12, 1.2, 10, 53]}, "c": {"300 K": [0.13, 1.2, 11, 68], "600 K": [0.12, 1.1, 10, 65], "900 K": [0.1, 1.0, 9.4, 61]}}, "undoped_seebeck_coefficient_microvolt_per_K": {"600 K": -369, "900 K": -259}, "undoped_seebeck_coefficient_with_scattering_by_density_of_states_microvolt_per_K": {"600 K": -839, "900 K": -547}, "undoped_seebeck_coefficient_by_axis_microvolt_per_K": {"a": {"600 K": -850, "900 K": -643}, "b": {"600 K": -212, "900 K": -95}, "c": {"600 K": -384, "900 K": -284}}, "undoped_conductivity_over_relaxation_time_1e18_per_ohm_m_s": {"600 K": 9e-05, "900 K": 0.0069}, "undoped_conductivity_over_relaxation_time_by_axis_1e18_per_ohm_m_s": {"a": {"600 K": 4e-05, "900 K": 0.0037}, "b": {"600 K": 0.00013, "900 K": 0.0098}, "c": {"600 K": 9.7e-05, "900 K": 0.0072}}, "undoped_carriers_of_each_sign_per_cm3": {"600 K": 570000000000000.0, "900 K": 4.8e+16}, "fermi_level_above_the_conduction_band_bottom_eV": {"300 K": [-0.05, 0.02, 0.17, 0.46], "600 K": [-0.16, -0.03, 0.15, 0.45], "900 K": [-0.29, -0.11, 0.11, 0.43]}, "conductivity_mass_in_electron_masses": {"300 K": [0.25, 0.25, 0.28, 0.37], "600 K": [0.26, 0.27, 0.29, 0.39], "900 K": [0.29, 0.29, 0.31, 0.41]}, "seebeck_mass_in_electron_masses": {"300 K": [0.41, 0.41, 0.45, 1.3], "600 K": [0.45, 0.45, 0.55, 1.3], "900 K": [0.57, 0.58, 0.7, 1.3]}, "highest_power_factor_over_relaxation_time_1e10_W_per_m_K2_s": {"300 K": 12, "600 K": 40, "900 K": 77}, "doping_at_that_power_factor_per_cm3": {"300 K": 5e+20, "600 K": 9e+20, "900 K": 1e+21}, "seebeck_coefficient_at_that_power_factor_microvolt_per_K": {"300 K": -52, "600 K": -77, "900 K": -105}, "with_a_coefficient_of_at_least_100_microvolt_per_K": {"highest_power_factor_over_relaxation_time_1e10_W_per_m_K2_s": {"300 K": 4.4, "600 K": 34}, "doping_at_that_power_factor_per_cm3": {"300 K": 2e+19, "600 K": 4e+20}, "seebeck_coefficient_at_that_power_factor_microvolt_per_K": {"300 K": -132, "600 K": -100}}, "gap_of_these_bands_eV": 1.17}, "ground_state": {"method": "r²SCAN+rVV10", "program": "dft", "energy_above_hull_meV_per_atom": 0, "magnetic_order": "none"}, "notes_on_the_results": {"notes": ["The bands are r²SCAN's, corrected by a fit to HSE06's own levels at 46 k-points. Near the edges the fit misses a point that is left out of it by about 4 meV, on average.", "The bands have a gap of 1.17 eV.", "Within 0.3 eV of their bottom, the conduction bands have minima at a point near k = (0, 0.32, 0) (2 valleys) and at a point near k = (0, 0.5, 0.15) (2 valleys, 0.28 eV higher). Here k is in the reciprocal axes of the conventional cell. Valleys with a barrier of under 15 meV between them count as one. Where two bands cross, the interpolation can make the crossing look like a valley.", "The sums count the calculated bands' states within 1.2 eV of the band edges, with BoltzTraP2's limit on the Fermi function's argument (fd._FD_XMAX) set to 60. For the second set, our script finds the mean squared velocity at each energy in bins of 0.005 meV, on up to eight randomly shifted k-meshes.", "BoltzTraP2 interpolated the bands from 966 k-points that symmetry leaves distinct, and misses further points near the edges by about 2 meV. The crystal's lattice planes lie up to 11.2 Å apart, so each k-point near a band edge was put on a line of 12 across the zone, at right angles to those planes. As a check, the sums were repeated with lines of half as many, and with a Fourier series that is smoother from one line to the next, each time with other random shifts. That changes the given tables of Seebeck coefficients and conductivities by 5% or less, with a coefficient's size taken as at least 86 μV/K and at most 500.", "The undoped values hang on the gap, and the coefficient above all on the assumption that electrons and holes have the same relaxation time. At 600 and 900 K they hold only for a perfect crystal, since a real one's defects can outnumber so few carriers. At 300 K so few carriers cross the gap that they aren't given.", "The highest power factor is sought among the dopings of 10¹⁷ to 10²¹ per cm³ that give the coefficient the carriers' own sign, and leave the Fermi level within 0.5 eV of the gap. At 900 K it is still rising at one of those limits. At 300 and 600 K its coefficient is under 100 μV/K in size, so the carriers' own conduction of heat would leave a poor thermoelectric.", "The remaining notes are on the crystal's structure and ground state.", "At its size, the gap in r²SCAN+rVV10 is typically 20 to 40% too narrow, by our tests, and can be under half the real one."]}, "run_times": {"this_property": ["r²SCAN single point, 2 runs (8 atoms): 6 s (50 k-points) and 12 s (210 k-points) on 4 vCPUs (AMD EPYC).", "r²SCAN single point with band energies, 4 runs (8 atoms, 50 k-points): from 9 s (bands at 6 k-points) to 16 s (bands at 91 k-points) on 4 vCPUs (AMD EPYC), summing to 50 s.", "r²SCAN+SOC single point with band energies, 11 runs (8 atoms, 50 k-points): from 10 s (bands at 12 k-points) to 2.2 min (bands at 134 k-points) on 16 vCPUs, summing to 12 min.", "r²SCAN+SOC single point with band energies, 2 runs (8 atoms, 50 k-points): 23 s (bands at 4 k-points) and 28 s (bands at 9 k-points) on 4 vCPUs (AMD EPYC).", "Gaussian-process model of a hybrid's correction to the bands, 3 runs: 1 s each on 4 vCPUs (Intel Xeon), summing to 3 s.", "HSE06+SOC single point with band energies, 2 runs (8 atoms, 30 k-points, light settings): 3.4 min (bands at 15 k-points) and 4.2 min (bands at 19 k-points) on 16 vCPUs (AMD EPYC).", "BoltzTraP2, band interpolation and Boltzmann transport, 3 runs (8 atoms, 8 bands): from 30 s to 45 s (both of those: 966 irreducible k-points) on 4 vCPUs (AMD EPYC), summing to 2.0 min.", "BoltzTraP2, band interpolation and search for valleys (8 atoms, 8 bands, 437 irreducible k-points): 15 s on 4 vCPUs (AMD EPYC).", "Together these used 5.5 vCPU-hours."]}}